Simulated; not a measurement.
{"formula": "Co3(BO3)(PO4)", "space_group": "Cm", "property": "band gap", "method": {"name": "HSE06, without phonons or spin–orbit coupling", "program": "dft", "known_error": "In our tests on 44 magnetic insulators of 3d metals, HSE06 missed the measured gap, mostly an edge of absorption, by 0.7 eV on average, and was usually too wide."}, "notes": ["Whether the gap is direct is judged in the zone of the magnetic cell, which is twice as large as the crystal's primitive cell and folds its bands.", "Excitations within a partly filled d shell can absorb light far below this gap.", "The remaining notes are on the crystal's structure and ground state.", "r²SCAN+U can choose the wrong magnetic order, or give one to a crystal that really has none."], "values": {"band_gap_eV": 4.58, "gap_type": "indirect, but nearly direct", "least_direct_gap_eV": 4.59, "sizes_of_the_largest_moments_within_atomic_spheres_μB": {"Co": 2.62}}, "structure": {"cell": {"a": 9.823, "b": 12.694, "c": 4.899, "beta": 119.7}, "sites": [["Co", "4b", 0, 0.1106, 0], ["Co", "4b", 0.0176, 0.3578, 0.0544], ["Co", "4b", 0.1921, 0.2457, 0.693], ["B", "4b", 0.3593, 0.2829, 0.3561], ["P", "2a", 0.1898, 0, 0.693], ["P", "2a", 0.6527, 0, 0.7145], ["O", "2a", 0.044, 0, 0.7344], ["O", "2a", 0.1403, 0, 0.3417], ["O", "2a", 0.5669, 0, 0.9072], ["O", "2a", 0.8315, 0, 0.9358], ["O", "4b", 0.1061, 0.4002, 0.5111], ["O", "4b", 0.209, 0.2797, 0.1096], ["O", "4b", 0.2864, 0.0997, 0.8502], ["O", "4b", 0.3888, 0.2781, 0.6622], ["O", "4b", 0.4845, 0.2858, 0.3001]], "relaxed_in": "r²SCAN+U (U = 2.3 eV on Co)", "starting_structure": "a measured one from the Crystallography Open Database"}, "ground_state": {"method": "r²SCAN+U", "program": "dft", "energy_above_hull_meV_per_atom": 5, "band_gap_eV": 3.44, "magnetic_order": "antiferromagnetic"}, "run_times": {"this_property": ["HSE06 single point with band energies (48 atoms, 18 k-points, bands at 2 k-points, spin-polarised): 2.3 min on 32 vCPUs (AMD EPYC)."]}}